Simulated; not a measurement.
{"property": "adsorption energy", "adsorbate": "H2S", "adsorbate_name": "hydrogen sulfide", "adsorbate_formula": "H2S", "surface": "a free monolayer of h-BN", "series": ["Adsorption of the hydrides of Si, P, S and Cl on a free monolayer of h-BN, changing the element", "Adsorption of H2S on layered materials, changing the material"], "definition": "The energy of the slab with one adsorbate, less those of the relaxed clean slab and the free adsorbate, so that a negative one means binding. It has no zero-point, thermal or spin–orbit term.", "method": "Plane-wave PAW DFT, with a dipole correction and Gaussian smearing of 0.01 eV, extrapolated to none. r²SCAN+rVV10 relaxed the slabs at a cutoff of 570 eV with the Γ point. rev-vdW-DF2, RPBE-D3, HSE06-D3 and ωB97M-V are self-consistent single points on those structures, at 510 eV (570 for ωB97M-V). D3 is the dftd3 library's, with zero damping for RPBE and Becke–Johnson damping for HSE06. The free adsorbate is in a box, at Γ. The DFT code's cutoffs are the middle of a smooth edge, and its single points have its search for lower electronic states. The slab's runs have no spin, and that with the adsorbate was tested for a magnetic state.", "slab": "The sheet has the bulk crystal's lattice, and one atom is held so that it can't drift. Its cell has 25 B and 25 N, and one adsorbate on one side, which is 0.74 per nm².", "search": "The learned potential PET-MAD with D3 proposed poses from 80 starts and 24 further moves. DFT took a few steps in 10 trials, and went on to relax 4. The search was for the whole molecule, and didn't look for its reactions, whose products may lie much lower. Starts were put in contact, so a barrier may lie between the gas and a structure here.", "known_errors": "Against 9 measured energies of hydrocarbons, N₂ and CO on graphite or graphene, r²SCAN+rVV10 passed our check. It missed them by 0.01 eV on average (3% of their mean), and changes between like cases by 0.02 eV (7%). The other methods' errors in the energies were 6% in rev-vdW-DF2 and 6% in RPBE-D3. None of those adsorbates had S, so this case counts as unchecked. In 76 adsorptions of molecules on silicon and, less often, its oxide and nitride, mostly weak ones, the mean differences from our values corrected to CCSD(T) were 8% (0.05 eV) for r²SCAN+rVV10, 10% for rev-vdW-DF2, 12% for ωB97M-V, 15% for RPBE-D3 and 17% for HSE06-D3. In 70 random cases, two searches that were at least as thorough as this one differed by over 0.05 eV in five (by up to 1.2 eV, or about 50%), and in a sixth only one of them found a minimum with the molecule whole. So a lower structure is missed in a few per cent or more. In 25 cases, 1.3 to 2 times the area moved the energy by 0.02 eV on average (1%), and 0.19 at most. In 27 cases on nine crystalline faces, a slab half as thick again moved it by 0.01 eV on average (1%) and 0.08 at most, but on rutile TiO₂(110) the thickness moved it by up to 0.3 eV (12%).", "adsorption_energy_eV": {"r²SCAN+rVV10": -0.17, "rev-vdW-DF2": -0.17, "RPBE-D3": -0.17, "HSE06-D3": -0.19, "ωB97M-V": -0.19}, "agreement": "The 5 functionals agree on the sign. They span 0.02 eV, or 12% of r²SCAN+rVV10's value.", "in_r²SCAN+rVV10": {"geometry": {"about": "A bond here is a distance within 0.4 Å of the sum of two covalent radii, or 0.3 Å with H.", "binding": "No atom of it is within bonding distance of the surface, and it has no ordinary hydrogen bond.", "pair_that_comes_nearest_to_a_bond_ang": {"adsorbate S to surface N": 3.27}, "height_of_its_lowest_S_over_the_outermost_B_and_N_ang": 3.24, "its_most_changed_bonds_free_and_adsorbed_ang": {"S–H": [[1.341, 1.343], [1.341, 1.342]]}, "largest_move_in_the_slab_but_for_H_ang": {"N": 0.05}, "shortest_distance_to_its_periodic_images_ang": 11.31}, "parts_of_the_energy_eV": {"straining_the_slab": 0.0, "straining_the_adsorbate": 0.0, "joining_the_two_in_those_shapes": -0.17}, "rVV10's_term_within_the_whole_eV": -0.1, "bader_charges_e": {"net_on_the_adsorbate's_atoms": 0.0}, "dipole_of_the_free_adsorbate_debye": 1.01, "shift_of_the_vacuum_level_on_adsorption_eV": -0.09, "vibrations": {"about": "Harmonic and unscaled. The slab is fixed. Modes against the surface are rough, and those under 100 cm⁻¹ aren't listed.", "free_per_cm": [2717, 2702, 1202], "adsorbed_per_cm": [2700, 2686, 1201, 191, 183], "change_of_zero_point_energy_on_adsorption_eV": 0.03}, "structure": {"about": "In Å, from the slab's nearest atom, with z along the outward normal.", "cell_ang": [[12.503, 0.0, 0.0], [-6.251, 10.828, 0.0], [0.0, 0.0, 17.0]], "adsorbate": ["S -1.10 -0.84 3.26", "H 0.10 -1.07 2.72", "H -0.63 -0.98 4.51"], "nearest_atoms_of_the_slab": ["B 0.00 0.00 0.00", "N 1.25 -0.72 0.02", "N -1.25 -0.72 -0.01", "B 1.25 -2.17 0.02", "B -1.25 -2.17 0.00", "N 0.00 -2.89 0.02", "B -2.50 0.00 0.00", "N 0.00 1.44 0.00", "B 2.50 0.00 0.03", "N 2.50 -2.89 0.03"]}}, "orbital_levels_from_the_vacuum_eV": {"about": "A thin slab's edges differ from a thick crystal's, and may be those of either face. An empty level within 1.2 eV of the vacuum is left out.", "r²SCAN+rVV10": {"clean_slab_over_the_whole_zone": {"highest_filled": -6.03}, "free_adsorbate": {"highest_filled": -6.54}, "clean_slab_on_the_mesh": {"highest_filled": -6.44}, "with_the_adsorbate_on_the_mesh": {"highest_filled": -6.34, "shares_of_those_on_the_adsorbate": [0.07]}}, "HSE06": {"clean_slab_over_the_whole_zone": {"highest_filled": -6.57}, "free_adsorbate": {"highest_filled": -7.17}, "clean_slab_on_the_mesh": {"highest_filled": -7.0}, "with_the_adsorbate_on_the_mesh": {"highest_filled": -6.91, "shares_of_those_on_the_adsorbate": [0.07]}}}, "runs_below": "They are those on the slab with its adsorbate, and any that ran out of memory. The references' had like inputs, and are left out with their warnings. The first steps were stopped after six on purpose, which the DFT code can call a failure.", "run_times": ["search for poses with the learned potential PET-MAD-S 1.6.0 and D3 (53 atoms): 522 s on 16 vCPUs (AMD EPYC).", "r²SCAN+rVV10 first steps from several poses in the DFT code, 3 runs (53 atoms): 64 to 177 s each on 8 vCPUs (AMD EPYC).", "r²SCAN+rVV10 relaxation, 4 runs (53 atoms): 14 to 43 s each on 8 vCPUs (AMD EPYC).", "r²SCAN+rVV10 forces at displaced structures, for vibrations, in the DFT code (53 atoms): 218 s on 8 vCPUs (AMD EPYC).", "r²SCAN+rVV10 single point, 2 runs (53 atoms): 43 to 59 s each on 8 vCPUs (AMD EPYC).", "rev-vdW-DF2 and RPBE single points (53 atoms): 16 s on 8 vCPUs (AMD EPYC).", "HSE06 single point (53 atoms): 15 s on one H200.", "ωB97M-V single point (53 atoms): 18 s on one H200."]}